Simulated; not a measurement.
{"formula": "GdMg3", "space_group": "Fm-3m", "property": "Bader charges", "method": {"name": "r²SCAN, with Bader's analysis of the density", "program": "our DFT code", "known_error": "In our tests on over 100 crystals, our DFT code's and VASP's mean charges of an element differed by 0.01 e in the median, and by about 0.3 e at most, in perchlorates, where our DFT code's match a calculation with all the electrons."}, "notes": ["Sites are numbered by element in the order of the structure's list, and are given only where an element's atoms differ by 0.05 e or more.", "A Bader charge is not an oxidation state: in a salt it's usually smaller, and in an alloy it also counts how the atoms share the space.", "Our own script averages the atoms' charges, and gives any maximum of the density on a bond between two like atoms of a non-metal or metalloid to those atoms.", "Electrons between the atoms, as in an electride, count as an atom's unless the density has a maximum there.", "The remaining notes are on the crystal's structure and ground state.", "A real form can lie above another if it is made at high pressure or temperature. DFT can also misrank two forms, as r²SCAN puts rutile above anatase, and hcp Co above bcc.", "r²SCAN can choose the wrong magnetic order in a metal."], "caution": "The crystal's structure or ground state is in some doubt; see the notes after the results.", "structure": {"cell": {"a": 7.333}, "sites": [["Gd", "4a", 0, 0, 0], ["Mg", "4b", 0.5, 0.5, 0.5], ["Mg", "8c", 0.25, 0.25, 0.25]], "relaxed_in": "r²SCAN", "starting_structure": "a measured one from the Crystallography Open Database"}, "values": {"mean_charges_e": {"Gd": 0.46, "Mg": -0.15}, "charges_of_unlike_sites_e": {"Mg1": 1.03, "Mg2": -0.74}, "mean_basin_volumes_Å3": {"Gd": 28.6, "Mg": 23.3}}, "ground_state": {"method": "r²SCAN", "program": "our DFT code", "energy_above_hull_meV_per_atom": 17, "magnetic_order": "antiferromagnetic"}, "notes_on_the_results": {"notes": ["The remaining notes are on the crystal's structure and ground state.", "The crystal lies 17 meV per atom above another structure of this formula, one built by analogy with a form of TmMg₃, in space group Pm-3m.", "In its magnetic order, a distortion strains the crystal by up to 0.3%, which is averaged out in the structure that is given."]}, "run_times": {"this_property": ["Our DFT code, r²SCAN single point with Bader charges (8 atoms, 500 k-points, spin-polarised): 15 s on 16 vCPUs (AMD EPYC)."]}}